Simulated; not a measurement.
{"material": "amorphous LaAlO₃", "defect": "V in place of Al", "method": "These results are calculated by density functional theory, in the hybrid HSE06 unless a key names another functional. The film is modelled by 6 periodic cells, with no surface, which were chosen from 8 for a low energy and a wide gap. First the learned potential PET-MAD-S 1.6 quenched them from the melt at about 60 K/ps, with springs to keep hot anions from pairing. r²SCAN then aged each by keeping whichever of over 100 local disturbances lowered it, and r²SCAN+rVV10 relaxed it to zero stress. Plain r²SCAN then relaxed its atoms once more. Each site is a random Al atom of a cell. The film only relaxes about the defect, and isn't melted or annealed with it, so an impurity that was there during growth may be bonded otherwise. Our plane-wave PAW DFT code relaxed each charge at fixed volume and spin, first in r²SCAN (500 eV) from distorted starts and from the neighbouring charges' structures, and then in HSE06 (450 eV) from the best of those, at the k-point (¼, ¼, ¼), with Γ too for the band edges. Spin–orbit coupling and zero-point motion are left out. Charged cells have Kumagai and Oba's correction, and vertical levels that of Gake et al., both in our own code, with the film's dielectric constants from perturbation theory in r²SCAN, at Γ in one to three of its cells.", "known_error": "In our tests, mostly on vacancies, H and main-group guests in oxides and nitrides, a site's thermodynamic level in HSE06 moved by 0.05 eV in VASP at the same structures (root mean square), by 0.2 in a cell four times as large, and by 0.2 with 60% more starts, which moved a mean of six sites by 0.1. Most hardly moved, and a few by 1 eV or more. Those starts moved HSE06's vertical levels by 0.4 eV, and formation energies in both HSE06 and r²SCAN by 0.2, apart from two sites in Si₃N₄. Where we compared them, HSE06's gaps of such cells lay from about 1.5 eV under measured ones (SiO₂ and AlN) to about 1 over (Nb₂O₅), so whether a level near an edge is in a real film's gap isn't settled.", "check_against_measurements": "In HSE06, eleven vertical levels in amorphous oxides were 0.9 eV from measured absorption, photoemission and detrapping energies (root mean square), which misses our bar of 0.6, though an absorption also has the attraction that these leave out. The error in a change was 1.2 eV, against 2.1 for predicting none. HSE06's thermodynamic levels in two silicate glasses failed against redox potentials in melts: under 80% of pairs were in order, and changes were worse than predicting none. A melt compensates each charge and these cells don't, and the errors follow the defect's charge, by about 1 eV for each unit.", "definitions": "A level is the Fermi level at which two relaxed charges are equal in energy, whatever barrier lies between them. A vertical level keeps the atoms of its first charge, and has no attraction between electron and hole. Each method's edges are its own highest filled and lowest empty levels of the same cell with nothing added. They can be tail states, and they and the film's own traps can lie on the miscoordinated atoms that a fast quench leaves. U is the level at which a charge gains an electron less that at which it loses one. It is given only at sites where every carrier is on or beside the defect, and the spin on the V changes in both steps with no bond between anions made or broken, so its mean needn't be the difference of the mean levels. A carrier counts as spread if under about half of it lies in a sphere of 15 atoms' volume. So small a cell can't hold a shallow, hydrogen-like state. A state with no unpaired electron is spin-restricted. Each method has its own state of each charge, which is the lowest that it found, except that one with a spread carrier has to be 0.7 eV lower to count, and one with a carrier trapped elsewhere 0.5 eV. Charges that weren't tried can be lower, as the film itself can trap further carriers. A bond is any contact within 0.45 Å of the covalent radii's sum that no third atom bridges at over 80°. Formation energies have the Fermi level at the method's own valence edge, and exchange atoms with bcc V and fcc Al. They leave out what the glass itself gained, where undoing the defect shows a gain. If the V held all the change, its formal valence would be the charge plus 3. An atom's spin or share is that in its Voronoi cell.", "charges_tried": ["+2", "+1", "0", "−1"], "site": "1 of 6", "place_angstrom": [1.47, 2.74, 6.25], "bonds_of_the_Al_that_was_there_in_r2scan": "O at 1.73, O at 1.76, O at 1.77, O at 1.78 Å", "the_host_cells_atoms_by_number_of_bonds_in_r2scan": {"Al": {"4": 18, "5": 3}, "La": {"6": 6, "7": 9, "8": 5, "9": 1}, "O": {"3": 19, "4": 42, "5": 2}}, "structure_before_relaxing_made_from_the_r2scan_host": {"lattice_angstrom": [[11.308, -0.097, 0.206], [-0.097, 11.416, 0.007], [0.204, 0.007, 11.607]], "positions_angstrom": {"Al1": [2.61, 8.55, 4.9], "Al2": [5.11, 5.37, 9.05], "Al3": [10.72, 0.56, 5.37], "Al4": [3.9, 3.0, 1.41], "Al5": [9.84, 9.94, 7.42], "Al6": [2.59, 4.5, 3.79], "Al7": [10.85, 7.65, 5.43], "Al8": [9.4, 4.23, 0.49], "Al9": [3.88, 0.74, 11.05], "Al10": [4.68, 2.21, 4.29], "Al11": [1.26, 10.45, 0.66], "Al12": [3.54, 9.13, 10.35], "Al13": [1.08, 6.88, 10.67], "Al14": [7.06, 7.38, 7.76], "Al15": [10.46, 9.15, 10.4], "Al16": [0.74, 9.8, 3.15], "Al17": [0.61, 4.41, 1.35], "Al18": [4.67, 7.02, 3.39], "Al19": [3.34, 0.16, 5.91], "Al20": [7.64, 9.97, 2.11], "La21": [6.93, 4.98, 2.39], "La22": [7.05, 3.17, 10.75], "La23": [7.0, 4.27, 6.32], "La24": [4.63, 10.68, 2.52], "La25": [1.61, 1.46, 2.86], "La26": [2.09, 5.69, 7.29], "La27": [3.55, 5.96, 0.56], "La28": [10.14, 7.19, 1.77], "La29": [7.06, 10.79, 10.01], "La30": [7.03, 7.64, 11.42], "La31": [4.37, 8.85, 7.37], "La32": [9.77, 5.81, 8.59], "La33": [1.37, 3.31, 9.9], "La34": [1.24, 11.2, 8.58], "La35": [10.24, 0.76, 11.65], "La36": [6.98, 11.3, 6.13], "La37": [7.73, 7.98, 4.71], "La38": [4.73, 2.14, 8.08], "La39": [10.33, 4.53, 4.85], "La40": [9.42, 1.89, 8.11], "La41": [8.16, 1.67, 3.16], "O42": [8.83, -0.09, 1.9], "O43": [5.46, 1.11, 10.31], "O44": [1.05, 4.07, 3.05], "O45": [3.28, 5.95, 3.18], "O46": [8.37, 1.33, 10.23], "O47": [6.22, 4.05, 8.69], "O48": [2.42, 3.74, 0.78], "O49": [3.03, 7.37, 6.08], "O50": [0.83, 0.72, 0.96], "O51": [9.27, 3.98, 6.99], "O52": [4.03, 8.61, 3.82], "O53": [9.3, 4.18, 10.26], "O54": [8.14, 8.28, 2.21], "O55": [8.94, 9.78, 10.97], "O56": [5.25, 9.03, 9.96], "O57": [11.01, 3.25, 0.4], "O58": [10.76, 9.21, 8.68], "O59": [0.01, 11.2, 3.86], "O60": [0.2, 9.25, 1.59], "O61": [5.29, 3.91, 0.98], "O62": [2.28, 4.11, 5.46], "O63": [8.03, 6.43, 6.65], "O64": [5.95, 1.5, 3.35], "O65": [5.06, 2.96, 5.77], "O66": [0.86, 5.82, 9.3], "O67": [6.89, 10.2, 3.76], "O68": [5.47, 5.98, 10.64], "O69": [3.55, 4.52, 8.88], "O70": [0.3, 2.2, 5.05], "O71": [9.04, 0.99, 5.26], "O72": [10.21, 4.85, 2.09], "O73": [9.87, 6.86, 4.19], "O74": [2.8, 9.53, 8.83], "O75": [7.05, 1.78, 7.45], "O76": [2.47, 1.4, 6.81], "O77": [3.68, 3.2, 3.19], "O78": [5.31, 6.98, 1.72], "O79": [2.21, 10.49, 2.44], "O80": [11.23, 1.38, 9.61], "O81": [0.78, 3.56, 7.61], "O82": [0.45, 10.33, 10.75], "O83": [5.43, 6.63, 7.86], "O84": [3.59, 0.8, 4.32], "O85": [8.13, 3.95, 4.2], "O86": [8.21, 5.77, 0.66], "O87": [6.28, 10.05, 0.96], "O88": [6.06, 6.34, 4.24], "O89": [0.99, 5.96, 0.57], "O90": [4.71, 11.34, 6.86], "O91": [3.79, 1.29, 1.13], "O92": [8.23, 3.04, 1.16], "O93": [2.86, 1.42, 9.79], "O94": [11.26, 6.31, 6.47], "O95": [3.17, 10.48, 11.45], "O96": [10.81, 7.54, 10.97], "O97": [0.94, 8.45, 4.29], "O98": [9.76, 8.92, 5.99], "O99": [7.98, 7.35, 9.24], "O100": [2.65, 7.69, 10.85], "O101": [6.69, 8.86, 6.8], "O102": [10.95, -0.05, 6.99], "O103": [2.56, 10.01, 5.87], "O104": [8.41, 10.8, 7.94], "V105": [1.47, 2.74, 6.25]}}, "gap_in_hse06_ev": 5.22, "gap_in_r2scan_ev": 4.06, "levels": [{"charges": "+2/+1", "above_valence_edge_in_hse06_ev": 1.62, "below_conduction_edge_in_hse06_ev": 3.59, "above_valence_edge_in_r2scan_ev": 1.33}, {"charges": "+1/0", "above_valence_edge_in_hse06_ev": 2.78, "below_conduction_edge_in_hse06_ev": 2.44, "above_valence_edge_in_r2scan_ev": 2.25}, {"charges": "0/−1", "above_valence_edge_in_hse06_ev": 4.48, "below_conduction_edge_in_hse06_ev": 0.74, "above_valence_edge_in_r2scan_ev": 3.7}], "vertical_levels": [{"from_charge": "+2", "to_charge": "+1", "above_valence_edge_in_hse06_ev": 3.05, "below_conduction_edge_in_hse06_ev": 2.17}, {"from_charge": "+1", "to_charge": "+2", "above_valence_edge_in_hse06_ev": 0.35, "below_conduction_edge_in_hse06_ev": 4.87}, {"from_charge": "+1", "to_charge": "0", "above_valence_edge_in_hse06_ev": 4.33, "below_conduction_edge_in_hse06_ev": 0.88}, {"from_charge": "0", "to_charge": "+1", "above_valence_edge_in_hse06_ev": 1.35, "below_conduction_edge_in_hse06_ev": 3.87}, {"from_charge": "−1", "to_charge": "0", "above_valence_edge_in_hse06_ev": 2.76, "below_conduction_edge_in_hse06_ev": 2.46}], "u_by_charge_in_hse06_ev": {"+1": 1.16, "0": 1.7}, "states_in_hse06": [{"charge": "+2", "unpaired_electrons": 0, "lowest_of_the_charges_tried_at_fermi_levels": "below 1.62 eV", "formation_energy_in_r2scan_ev": -1.19, "correction_included_in_hse06_ev": 0.63, "bonds_of_the_added_V": "O at 1.62, O at 1.70, O at 1.73, O at 1.74 Å", "other_minima": [{"uncorrected_energy_over_this_in_hse06_ev": 0.19, "unpaired_electrons": 0}], "unpaired_electrons_tried_in_either_method": [0], "starts": {"HSE06": 2, "r²SCAN": 9}, "largest_force_ev_per_angstrom": 0.047, "relaxed_positions_of_atoms_that_moved_over_0.15_angstrom": {"La33": [1.42, 3.26, 10.08], "La39": [10.23, 4.65, 4.82], "O81": [0.83, 3.44, 7.5]}}, {"charge": "+1", "unpaired_electrons": 1, "carriers": "on or beside the defect", "lowest_of_the_charges_tried_at_fermi_levels": "above 1.62 eV and below 2.78 eV", "formation_energy_in_r2scan_ev": 0.14, "correction_included_in_hse06_ev": 0.16, "bonds_of_the_added_V": "O at 1.66, O at 1.85, O at 1.89, O at 2.00, O at 2.04 Å", "atoms_with_most_spin": [{"atom": "V105", "spin": 0.96}], "unpaired_electrons_tried_in_either_method": [1], "starts": {"HSE06": 2, "r²SCAN": 12}, "largest_force_ev_per_angstrom": 0.033, "relaxed_positions_of_atoms_that_moved_over_0.15_angstrom": {"Al5": [9.23, 9.16, 7.83], "Al14": [7.08, 7.29, 7.47], "Al18": [4.61, 7.04, 3.25], "Al19": [3.54, 0.14, 5.88], "La21": [6.87, 4.69, 2.49], "La23": [7.14, 3.99, 6.28], "La24": [4.54, 10.47, 2.44], "La26": [2.18, 5.6, 7.19], "La29": [7.01, 10.81, 10.16], "La32": [9.85, 5.66, 8.47], "La35": [10.27, 1.02, 11.68], "La37": [7.74, 7.89, 4.55], "La39": [10.44, 4.6, 4.67], "La40": [9.39, 1.74, 8.12], "O42": [8.83, -0.05, 1.76], "O51": [9.37, 3.86, 7.08], "O53": [9.22, 4.31, 10.32], "O55": [8.8, 9.45, 10.99], "O58": [10.71, 9.37, 8.74], "O62": [2.12, 4.04, 5.41], "O63": [7.92, 6.21, 6.41], "O64": [6.16, 2.33, 3.32], "O67": [6.86, 10.46, 3.63], "O68": [5.62, 5.93, 10.6], "O70": [0.19, 2.29, 4.71], "O72": [10.28, 4.96, 2.0], "O74": [2.83, 9.68, 8.86], "O76": [2.64, 1.41, 6.71], "O78": [5.05, 7.31, 1.55], "O82": [0.34, 10.41, 10.82], "O84": [3.98, 0.71, 4.28], "O85": [8.36, 3.89, 4.16], "O86": [8.11, 5.77, 0.79], "O88": [6.07, 6.38, 3.95], "O89": [1.09, 5.91, 0.41], "O98": [9.66, 8.78, 6.15], "O99": [8.36, 7.74, 8.59], "O100": [2.7, 7.64, 10.68], "O101": [6.66, 8.75, 6.54], "O102": [11.38, 0.76, 6.94], "O104": [8.32, 10.66, 8.02], "V105": [1.2, 2.49, 6.29]}}, {"charge": "0", "unpaired_electrons": 2, "carriers": "on or beside the defect", "lowest_of_the_charges_tried_at_fermi_levels": "above 2.78 eV and below 4.48 eV", "formation_energy_in_r2scan_ev": 2.39, "bonds_of_the_added_V": "O at 1.79, O at 1.89, O at 1.91, O at 1.92 Å", "atoms_with_most_spin": [{"atom": "V105", "spin": 1.79}], "other_minima": [{"uncorrected_energy_over_this_in_hse06_ev": 0.14, "unpaired_electrons": 2}], "unpaired_electrons_tried_in_either_method": [0, 2], "starts": {"HSE06": 4, "r²SCAN": 15}, "largest_force_ev_per_angstrom": 0.01, "relaxed_positions_of_atoms_that_moved_over_0.15_angstrom": {"O62": [2.19, 4.24, 5.41], "O70": [0.19, 2.21, 4.91], "O76": [2.52, 1.27, 6.95]}}, {"charge": "−1", "unpaired_electrons": 3, "carriers": "on or beside the defect", "lowest_of_the_charges_tried_at_fermi_levels": "above 4.48 eV", "formation_energy_in_r2scan_ev": 6.08, "correction_included_in_hse06_ev": 0.06, "bonds_of_the_added_V": "O at 1.99, O at 1.99, O at 2.08, O at 2.09, O at 2.52 Å", "atoms_with_most_spin": [{"atom": "V105", "spin": 2.62}], "other_minima": [{"uncorrected_energy_over_this_in_hse06_ev": 0.1, "unpaired_electrons": 3}, {"uncorrected_energy_over_this_in_hse06_ev": 0.43, "unpaired_electrons": 1}], "unpaired_electrons_tried_in_either_method": [1, 3], "starts": {"HSE06": 3, "r²SCAN": 17}, "largest_force_ev_per_angstrom": 0.032, "relaxed_positions_of_atoms_that_moved_over_0.15_angstrom": {"Al6": [2.51, 4.59, 3.65], "Al10": [4.5, 2.29, 4.48], "Al19": [3.32, 0.11, 6.08], "La35": [10.22, 0.96, 11.71], "La39": [10.51, 4.44, 4.96], "La41": [7.98, 1.64, 3.17], "O44": [1.04, 4.03, 2.87], "O45": [3.28, 5.99, 3.01], "O48": [2.54, 3.8, 0.72], "O55": [8.79, 9.6, 11.0], "O61": [5.43, 3.81, 1.12], "O62": [1.89, 4.45, 5.24], "O64": [5.77, 1.34, 3.76], "O65": [4.84, 3.15, 5.93], "O68": [5.56, 5.82, 10.63], "O70": [0.07, 2.24, 4.82], "O71": [8.94, 0.85, 5.12], "O72": [10.23, 4.93, 1.94], "O75": [7.05, 1.81, 7.29], "O76": [2.55, 1.17, 7.22], "O82": [0.31, 10.38, 10.85], "O84": [3.18, 1.13, 4.67], "O93": [2.82, 1.45, 9.94], "O103": [2.7, 9.94, 5.8], "V105": [1.68, 2.56, 6.1]}}]}